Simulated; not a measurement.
{"step": "Al(N(CH3)2)2Br* → Al(N(CH3)2)2* + Br*", "face": "γ-TiAl(110)", "about": "Part of a network of reactions for the thermal atomic layer deposition of TiAl on itself. The slab was cut from the crystal at rev-vdW-DF2's lattice (a = 2.808, c = 4.064 Å), and is 8.4 Å thick, with its lowest 57% of atoms held and Al outermost. Its indices are those of the usual four-atom cell, whose a is √2 times that one. In rev-vdW-DF2 it had the lowest surface energy, by only 1 to 3%, of 8 endings of 5 low-index faces that aren't polar, each in its smallest cell, at chemical potentials midway between those of the film's equilibria with its two neighbouring solids. In rev-vdW-DF2's tests of this slab with Cl, CO and an adatom, a finer k-mesh than the energies' moved an energy of adsorption by up to 0.02 eV (1.3%), a wider cell (where the site was the same) by 0.02 eV (1.4%), and more held layers by 0.09 eV (6.0%), where the percentages are of those energies' mean size. The film is taken to be this form of the crystal, though it may grow in another, or be amorphous. The clean slab has no moment in rev-vdW-DF2, but r²SCAN+rVV10 has a magnetic state that is 5 meV an atom lower, which isn't used.", "method": "Plane-wave PAW DFT in our DFT code. rev-vdW-DF2 made the structures and vibrations, from starts that learned potentials proposed, and r²SCAN+rVV10, optB88-vdW and RPBE are single points on those structures. optB88-vdW is close kin to rev-vdW-DF2, so their agreement shows little, and RPBE has no dispersion, so it binds large fragments too weakly. A star marks what is adsorbed. Each fragment is alone in its cell on a clean face, where a film that grows is crowded and rough. Energies are electronic, with no zero-point energy unless they say so. The slab is Al48Ti36, with its lowest 48 atoms held, in a cell of 1.37 nm² by 27.5 Å, with a dipole correction. Its k-mesh is 2×2 shifted for structures and 3×3 for energies, which are extrapolated from a Gaussian smearing of 0.2 eV. Each energy had a search for lower electronic states. rev-vdW-DF2's also tested for a magnet, and the other methods have spin only where it found one. Wavenumbers are with the slab held still, so by the reduced mass the stretch of a bond to one of its atoms is too low, by up to about half where that atom is much the lighter. Reactants and products are each at their lowest found, and apart, from runs that aren't among those timed here. Free molecules and solids were relaxed in rev-vdW-DF2 too, in cells and meshes of their own, and each method has one cutoff for them and the slab. Atoms count as bonded within 1.22 times the sum of their covalent radii plus 0.1 Å, and hollows of different stacking aren't told apart.", "search": "The learned potential PET-MAD began 18 scans and 40 guesses with the bonds half made, and refined the lowest, which it also tried at 24 other places. Another learned potential climbed from 32 copies of the lowest tops. DFT tried 2 of the lowest paths, and a lower one may exist. Moves between sites and conformers are taken to be faster than the step. One calculator jumped between all these structures, which is the likely cause of any warning on its trajectory's energy.", "known_errors": ["Against 15 barriers of small molecules on Ru, Rh, Ir and NiAl, derived from measurements (three are those of functionals that match molecular beams, one of them RPBE), the mean absolute error was 0.41 eV (46% of the mean size) in rev-vdW-DF2, 0.50 (55%) in r²SCAN+rVV10, 0.35 (39%) in optB88-vdW and 0.16 (18%) in RPBE. On average rev-vdW-DF2 put the 7 from the gas 0.56 eV (77%) too low, the 5 splittings on the surface 0.29 eV (31%) too low and the 3 recombinations 0.28 eV (22%) too high. In rev-vdW-DF2, 29 differences between them of over 0.2 eV (0.87 on average) were 58% off, and 86% had the right sign. So rev-vdW-DF2 missed our pass mark (0.2 eV and 25%, with differences under 50% off and 85% right in sign). RPBE met it. Trends between faces are barely tested. No measured case had a halogen, a precursor or a large ligand, or was on Mo or a silicide.", "In all 26 whole reactions that were checked against tabulated enthalpies (of metal halides, carbonyls and RuO₄), all four methods put the way from the gaseous precursor to the film too far uphill, by a mean 1.6 to 1.9 eV a molecule (47% to 57% of the mean size). Their spread doesn't show this error, and how it's shared among the steps is unknown.", "A random 162 steps were searched again on PET-MAD alone, about three times as hard and from another seed. In rev-vdW-DF2 its top was over 0.1 eV lower (about 14% of a typical barrier) in 24, and that much higher in 11. Only 10 of the lower ones were converged saddles that lead to the products, and those were at most 0.5 eV lower.", "As a test of the program alone, VASP made r²SCAN+rVV10 single points on the same structures for 1099 steps of smaller fragments without spin. Its barriers differed from our DFT code's by a mean 0.004 eV (0.6% of their mean size), and by at most 0.03."], "outcome": "The top is a saddle that was converged on DFT's forces, with a negative curvature along its mode. DFT relaxations from its two sides gave the structures before and after it. Those could stop at 0.05 eV/Å, so either may be a shelf and no true minimum.", "top_above_the_reactants_eV": {"rev-vdW-DF2": 0.31, "r²SCAN+rVV10": 0.38, "optB88-vdW": 0.33, "RPBE": 0.29, "range": "0.09 eV, 27% of their mean size (0.07 eV without RPBE)"}, "top_above_the_free_molecule_eV": {"rev-vdW-DF2": -2.56, "r²SCAN+rVV10": -2.69, "optB88-vdW": -2.57, "RPBE": -1.11, "range": "1.58 eV, 71% of their mean size (0.13 eV without RPBE)", "signs": "agree"}, "reaction_energy_eV": {"rev-vdW-DF2": 0.24, "r²SCAN+rVV10": 0.31, "optB88-vdW": 0.28, "RPBE": 0.08, "range": "0.23 eV, 101% of their mean size (0.07 eV without RPBE)", "signs": "agree"}, "rates": {"about": "By transition-state theory, at kT/h over the highest in free energy of the top and the two sides, with no tunnelling, diffusion or count of equivalent paths. Where two fragments meet, a constant is per site, and is to be multiplied by both coverages. The adsorbate's atoms vibrate harmonically on a rigid slab, with imaginary modes and those under 50 cm⁻¹ raised to that, which understates the entropy of what is loosely bound.", "°C": [200, 300, 400], "forward": {"rev-vdW-DF2_zero_point_change_to_the_top_eV": -0.03, "rev-vdW-DF2_prefactor_over_the_top_at_300_°C_per_s": "3.8e+12", "log10_rate_constant_per_s": {"rev-vdW-DF2": [9.6, 10.1, 10.5], "r²SCAN+rVV10": [8.8, 9.5, 10.0], "optB88-vdW": [9.3, 9.9, 10.3], "RPBE": [9.8, 10.3, 10.7], "range": [1.0, 0.8, 0.7], "range_without_RPBE": [0.8, 0.6, 0.5]}}, "backward": {"rev-vdW-DF2_zero_point_change_to_the_top_eV": 0.01, "rev-vdW-DF2_prefactor_over_the_top_at_300_°C_per_s": "7.8e+11", "log10_rate_constant_per_s": {"rev-vdW-DF2": [11.1, 11.2, 11.3], "r²SCAN+rVV10": [11.1, 11.2, 11.3], "optB88-vdW": [11.2, 11.3, 11.4], "RPBE": [9.6, 10.0, 10.3], "range": [1.6, 1.3, 1.1], "range_without_RPBE": [0.1, 0.1, 0.1]}}, "from_the_gas": {"about": "Of an ideal gas that is trapped at every collision, and then either leaves or takes this step, on 15 sites a nm².", "collisions_per_site_and_s_at_10_Pa": [5800.0, 5300.0, 4800.0], "log10_chance_per_collision": {"rev-vdW-DF2": [0.0, 0.0, 0.0], "r²SCAN+rVV10": [0.0, 0.0, 0.0], "optB88-vdW": [0.0, 0.0, 0.0], "RPBE": [0.0, 0.0, -0.1], "range": [0.0, 0.0, 0.1], "range_without_RPBE": [0.0, 0.0, 0.0]}}}, "in_rev-vdW-DF2": {"apart": {"Al(N(CH3)2)2Br*": "Al to 4 Al and 1 Ti; N to 1 Al (×2)", "Al(N(CH3)2)2*": "Al to 4 Al and 1 Ti; N to 1 Al (×2)", "Br*": "Br to 2 Al"}, "along_the_path": {"before": {"eV_against_the_top_on_the_structures_mesh": -0.1, "parting_Al1–Br2_Å": 2.55, "bonded": "Al to 3 Al and 1 Ti; Br to 1 Al; N to 1 Al (×2)"}, "top": {"eV_against_the_top_on_the_structures_mesh": 0.0, "parting_Al1–Br2_Å": 3.17, "bonded": "Al to 4 Al and 1 Ti; Br to 2 Al; N to 1 Al (×2)"}, "after": {"eV_against_the_top_on_the_structures_mesh": -0.15, "parting_Al1–Br2_Å": 5.06, "bonded": "Al to 4 Al and 1 Ti; Br to 1 Al; N to 1 Al (×2)"}}, "at_the_top": {"bonds_to_the_slab_Å": {"Al1–Ti(s)": [2.63], "Al1–Al(s)": [2.72, 2.74, 2.78, 3.04], "Br2–Al(s)": [2.63, 2.89], "N7–Al(s)": [2.1], "N16–Al(s)": [2.11]}, "own_bonds_Å": {"Al1–N7": 1.98, "C3–N7": 1.48, "N7–C8": 1.48, "Al1–N16": 1.96, "C12–N16": 1.48, "N16–C17": 1.48}, "bader_charge_e": -1.45, "bader_charges_e": {"Al1": 1.1, "Br2": -0.76, "C3": 0.29, "N7": -1.49, "C8": 0.28, "C12": 0.3, "N16": -1.5, "C17": 0.29}, "work_function_eV": {"clean": 4.29, "with_it": 3.72}, "d_band_centre_of_the_bonded_atoms_when_clean_eV": 1.13, "largest_move_of_a_slab_atom_Å": 0.22, "wavenumbers_cm-1": "43i 46 86 93 108 118 130 156 168 188 191 195 239 245 260 270 285 297 355 358 400 423 494 526 880 883 1016 1017 1074 1075 1087 1089 1133 1133 1200 1200 1382 1384 1409 1411 1414 1419 1431 1433 1436 1437 1448 1453 2882 2888 2898 2900 2937 2951 2953 2954 2956 2976 3017 3027", "structure_Å": "Al1 0.00 0.00 1.32; Br2 -1.91 -2.30 2.38; C3 -2.31 1.01 3.06; H4 -2.96 0.26 2.60; H5 -2.91 1.92 3.25; H6 -1.95 0.62 4.02; N7 -1.18 1.35 2.16; C8 -0.44 2.47 2.76; H9 -0.04 2.19 3.76; H10 0.40 2.78 2.11; H11 -1.10 3.35 2.89; C12 2.40 0.11 2.96; H13 1.97 0.28 3.97; H14 3.42 -0.29 3.08; H15 2.48 1.09 2.46; N16 1.56 -0.82 2.18; C17 1.47 -2.09 2.94; H18 0.99 -1.93 3.92; H19 2.48 -2.49 3.11; H20 0.87 -2.83 2.39; Ti(s) 0.07 0.24 -1.30; Al(s) 2.12 1.66 -0.08; Al(s) -1.92 1.69 0.22; Al(s) 2.22 -1.14 0.20; Al(s) -2.06 -1.19 0.00; Al(s) -1.94 -3.97 0.01"}}, "notes": ["No barrier was sought between the gas and its adsorbed state."], "run_times": ["a search for a fragment's poses with the learned potential PET-MAD (104 atoms): 743 s on 16 vCPUs (Intel Xeon).", "a search for a step's saddles with the learned potential PET-MAD (104 atoms): 1,745 s on 16 vCPUs (Intel Xeon).", "rev-vdW-DF2 search for a saddle and its ends in our DFT code, with the learned potential PET-MAD choosing the steps (104 atoms): 554 s on 16 vCPUs (Intel Xeon).", "rev-vdW-DF2 relaxation of a slab in our DFT code (84 atoms): 24 s on 16 vCPUs (AMD EPYC).", "rev-vdW-DF2 single point on a slab in our DFT code, with a search for lower electronic states, 3 runs (84 to 104 atoms): 22 to 336 s each on 16 vCPUs (AMD EPYC).", "r²SCAN+rVV10 single point on a slab in our DFT code, with a search for lower electronic states, 2 runs (84 to 104 atoms): 122 to 260 s each on 16 vCPUs (AMD EPYC, Intel Xeon).", "optB88-vdW single point on a slab in our DFT code, with a search for lower electronic states, 2 runs (84 to 104 atoms): 37 to 182 s each on 16 vCPUs (AMD EPYC, Intel Xeon).", "RPBE single point on a slab in our DFT code, with a search for lower electronic states, 2 runs (84 to 104 atoms): 27 to 57 s each on 16 vCPUs (AMD EPYC).", "searches for saddles and their ends with a learned potential, and not DFT (104 atoms): 9 s on one shared H100.", "rev-vdW-DF2 force constants of an adsorbate by finite differences in our DFT code, 4 runs (104 atoms): 482 to 1,487 s each on 16 vCPUs (AMD EPYC, Intel Xeon)."]}